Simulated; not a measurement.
{"formula": "HfSi", "space_group": "Pnma", "property": "relaxed structure and ground state", "method": {"name": "PBE", "program": "dft", "in_general": "The crystal is relaxed with density functional theory in a plane-wave PAW code, using PBE, a GGA functional, with spin. DFT starts from a learned potential's guess (PET-MAD or PET-OMat) where that lies near the starting structure, and from the starting structure too where the guess goes far. A few collinear magnetic orders are tried wherever a moment survives, and the relaxation keeps the starting symmetry unless such an order lowers it. All this is at 0 K, for perfectly ordered crystals, without zero-point energy, spin–orbit coupling, a Hubbard U or long-range dispersion forces."}, "values": {"volume_Å3_per_atom": 17.17, "density_g_per_cm3": 9.99, "formation_energy_eV_per_atom": -0.812, "band_gap_eV": 0.0, "magnetic_order": "none"}, "structure": {"cell": {"a": 6.9, "b": 3.793, "c": 5.249}, "sites": [["Hf", "4c", 0.1756, 0.25, 0.1262], ["Si", "4c", 0.0433, 0.25, 0.6402]], "relaxed_in": "PBE", "starting_structure": "a measured one from the Crystallography Open Database", "before_relaxation": {"space_group": "Pnma", "cell": {"a": 6.889, "b": 3.772, "c": 5.223}, "sites": [["Hf", "4c", 0.178, 0.25, 0.124], ["Si", "4c", 0.04, 0.25, 0.63]]}}, "measured": ["Measured at an unlisted temperature: a = 6.889 Å, b = 3.772 Å and c = 5.223 Å (Russian Metallurgy, page 128, 1969; COD 1538648). The relaxed volume is 1.2% larger. In the measured cell, the relaxed fractional coordinates put every atom within 0.06 Å of its measured place."], "notes_on_the_results": {"notes": ["Relaxed HfSi: space group Pnma, 8 atoms in the primitive cell, 17.17 Å³ per atom, 9.99 g/cm³", "Neighbours: Hf has 7 Si at 2.71 to 2.90 Å and 10 Hf at 3.35 to 3.79 Å. Si has 2 Si at 2.47 Å and 7 Hf at 2.71 to 2.90 Å.", "Formation energy: −0.812 eV per atom, from hcp Hf (space group P6_3/mmc) and Si (space group Fd-3m).", "Magnetism: no moments. No lower state came from starting with parallel spins.", "Band gap (PBE): none, as the valence and conduction bands overlap, by at least 0.59 eV. The density of states at the Fermi level, averaged over about 0.1 eV, is 0.21 per eV per atom."]}, "run_times": {"this_calculation": ["PBE single point, 5 runs (8 atoms): from 9 s (240 k-points, light settings) to 23 s (630 k-points) on 4 vCPUs (Intel Xeon), summing to 77 s.", "PBE relaxation (8 atoms, 280 k-points, 6 steps): 21 s on 4 vCPUs (Intel Xeon).", "PBE relaxation (8 atoms, 630 k-points, 4 steps): 6 s on 16 vCPUs (AMD EPYC).", "PBE single point with band energies, 3 runs (8 atoms, 320 k-points): from 11 s (bands at 25 k-points) to 33 s (bands at 290 k-points) on 4 vCPUs (Intel Xeon), summing to 57 s.", "PBE single point with band energies (8 atoms, 320 k-points, bands at 880 k-points): 11 s on 16 vCPUs (AMD EPYC).", "Together these used 15 vCPU-minutes."]}}